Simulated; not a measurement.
{"formula": "CaGaO(BO3)", "space_group": "Ccc2", "property": "relaxed structure and formation energy", "method": {"name": "r²SCAN", "program": "dft", "known_error": "On oxides and halides in our tests, it missed measured formation enthalpies by 0.07 eV per atom and volumes by 1% on average. Its competing phases and elements may have used any of our builds. Put on one zero, their energies agreed within 0.13 meV per atom in nine of ten, but about one magnetic run in fifty ended in another state."}, "notes": ["The hull is built from a list of measured and predicted phases of these elements, in the same method. Most of those were relaxed by a learned potential and then loosely by DFT, which in a few left the potential's cell as it was.", "A label such as O1 counts that element's sites, in the structure's order.", "Our list of phases has no other structure of this formula, so none was compared.", "The gap in r²SCAN is typically 20 to 30% too narrow, by our tests."], "values": {"formation_energy_eV_per_atom": -2.706, "energy_above_hull_meV_per_atom": 10, "cohesive_energy_eV_per_atom": 5.92, "band_gap_eV": 4.68, "gap_is_direct": false, "least_direct_gap_eV": 4.76, "density_g_per_cm3": 3.26, "volume_Å3_per_atom": 13.42, "magnetic_order": "none", "dimensions_of_bonding": 3, "is_polar": true, "nearest_neighbours_Å": {"B–O": 1.36, "Ga–O": 1.81, "Ca–O": 2.31}, "neighbours": {"Ca": "6 O at 2.31 to 2.55 Å", "Ga": "4 O (2 at 1.81 and 2 at 1.86 Å) [GaO₄ tetrahedron, angles 105 to 114°]", "B": "3 O (1 at 1.36, 1 at 1.38 and 1 at 1.39 Å)", "O1": "2 Ga at 1.81 Å (109° apart) and 1 Ca at 2.31 Å", "O2": "1 B at 1.36 Å and 3 Ca (1 at 2.33, 1 at 2.35 and 1 at 2.55 Å)", "O3 and O4": "1 B at 1.38 to 1.39 Å, 1 Ga at 1.86 Å (B–O–Ga 122 to 131°) and 1 Ca at 2.39 to 2.41 Å"}, "shortest_distances_of_other_pairs_Å": {"Ga–Ga": 2.94, "Ca–Ga": 3.66, "Ca–Ca": 3.67}, "lowest_mixture_of_other_formulas": [{"formula": "Ca2B2O5", "space_group": "P2_12_12_1", "share_of_atoms": 0.643, "formation_energy_eV_per_atom": -3.066, "structure_is_from": "the Materials Project"}, {"formula": "Ga2O3", "space_group": "C2/m", "share_of_atoms": 0.357, "formation_energy_eV_per_atom": -2.087, "structure_is_from": "the Materials Project"}], "energy_above_that_mixture_meV_per_atom": 10}, "measured": ["Measured at an unlisted temperature: a = 8.294 Å, b = 15.473 Å and c = 5.839 Å (Yang et al., Journal of Alloys and Compounds, 2001; COD 1100046). The relaxed volume is 0.3% larger. In the measured cell, the relaxed fractional coordinates put every atom within 0.23 Å of its measured place.", "Measured: volume 13.38 Å³/atom (diffraction)."], "structure": {"cell": {"a": 8.302, "b": 15.485, "c": 5.846}, "sites": [["Ca", "8d", 0.1421, 0.0909, 0], ["Ga", "8d", 0.0178, 0.2941, 0.2731], ["B", "8d", 0.24, 0.3917, 0.5401], ["O", "8d", 0.0368, 0.2288, 0.0182], ["O", "8d", 0.129, 0.0569, 0.5735], ["O", "8d", 0.1528, 0.3701, 0.7333], ["O", "8d", 0.1971, 0.3641, 0.3229]], "relaxed_in": "r²SCAN", "before_relaxation": {"source": "a measured one from the Crystallography Open Database", "space_group": "Ccc2", "cell": {"a": 8.294, "b": 15.473, "c": 5.839}, "sites": [["Ca", "8d", 0.144, 0.089, 0], ["Ga", "8d", 0.0131, 0.2949, 0.257], ["B", "8d", 0.228, 0.405, 0.541], ["O", "8d", 0.0334, 0.2365, 0], ["O", "8d", 0.1257, 0.0588, 0.58], ["O", "8d", 0.1733, 0.3685, 0.743], ["O", "8d", 0.1933, 0.3753, 0.331]]}}, "notes_on_the_results": {"notes": ["DFT reaches this structure both by itself and after a learned potential has taken the relaxation's first steps. No distortion of lower symmetry was looked for, except any that an order of spins or orbitals brings, so the crystal may be unstable against one.", "Through its 6 O, Ca shares edges with 1 Ca and 1 B, and corners with 4 Ca (Ca–O–Ca 100 to 112°), 4 Ga and 3 B. Through its 4 O, Ga shares corners with 4 Ca, 2 Ga (Ga–O–Ga 109°) and 2 B. Through its 3 O, B shares an edge with 1 Ca, and corners with 3 Ca and 2 Ga.", "The formation energy is relative to fcc Ca, α-Ga, α-rhombohedral B and O₂ molecules.", "The relaxed crystal is itself among the listed phases, one from the Materials Project, and the Materials Project or the COD lists a sample in its space group.", "No moments survive from a start with parallel spins.", "The band gap is indirect, from a point near k = (0, 0.13, 0.43) to Γ. The least direct gap lies at Γ. Here k is in the reciprocal axes of the conventional cell."]}, "run_times": {"relaxation_and_ground_state": ["r²SCAN single point, 3 runs (28 atoms): from 18 s (24 k-points, spin-polarised) to 69 s (120 k-points) on 4 vCPUs, summing to 2.0 min.", "r²SCAN relaxation (28 atoms, 24 k-points, 5 steps): 9 s on 16 vCPUs (AMD EPYC).", "r²SCAN relaxation (28 atoms, 16 k-points, 6 steps): 37 s on 4 vCPUs (Intel Xeon Platinum 8488C).", "r²SCAN single point with band energies (28 atoms, 24 k-points, bands at 71 k-points): 29 s on 16 vCPUs (Intel Xeon).", "r²SCAN single point with band energies (28 atoms, 24 k-points, bands at 14 k-points): 35 s on 4 vCPUs (AMD EPYC).", "Together these used 23 vCPU-minutes."]}}